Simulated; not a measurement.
{"formula": "ScNiAs2", "space_group": "P4/nmm", "property": "electric field gradients and quadrupole couplings", "method": {"name": "r²SCAN", "program": "our DFT code", "known_error": "In our tests on 74 crystals, 83 quadrupole couplings of various elements lay typically 10% from the measured ones, and within 25% four times in five, though small ones can be far off."}, "notes": ["The gradients are for atoms at rest. Vzz is the tensor's principal value of largest size. A coupling is the size of eQVzz/h, for the isotope's tabulated quadrupole moment Q (Stone, IAEA, INDC(NDS)-0833, 2021). A site's number counts its element's sites in the structure's order.", "The gradient at Ni is less sure than the known error says. In our repeats of gradients over 0.3 × 10²¹ V/m² that passed our other checks, our DFT code's and VASP's sizes differed by over a quarter at 17 of 48 sites of Ni and 12 of 44 of Ir, against 4% of all others."], "caution": "Some of these results are doubtful; see the notes after them.", "values": {"sites": {"Sc": {"Vzz_1e21_V_per_m2": -0.82, "asymmetry": 0.0, "isotope": "45Sc", "quadrupole_coupling_size_MHz": 4.37, "highest_NQR_line_MHz": 0.936}, "Ni": {"Vzz_1e21_V_per_m2": 3.05, "asymmetry": 0.0, "isotope": "61Ni", "quadrupole_coupling_size_MHz": 12.0, "highest_NQR_line_MHz": 5.98}, "As1": {"Vzz_1e21_V_per_m2": -23.3, "asymmetry": 0.0, "Vzz_axis": "along c", "isotope": "75As", "quadrupole_coupling_size_MHz": 175, "highest_NQR_line_MHz": 87.7}, "As2": {"Vzz_1e21_V_per_m2": 1.96, "asymmetry": 0.0, "Vzz_axis": "along c", "isotope": "75As", "quadrupole_coupling_size_MHz": 14.8, "highest_NQR_line_MHz": 7.38}}}, "structure": {"origin_choice": 2, "cell": {"a": 3.823, "c": 8.975}, "sites": [["Sc", "2c", 0.25, 0.25, 0.2631], ["Ni", "2a", 0.75, 0.25, 0], ["As", "2b", 0.75, 0.25, 0.5], ["As", "2c", 0.25, 0.25, 0.8479]], "relaxed_in": "r²SCAN", "starting_structure": "a calculated one from the Alexandria database"}, "ground_state": {"method": "r²SCAN", "program": "our DFT code", "energy_above_hull_meV_per_atom": 110, "magnetic_order": "none"}, "notes_on_the_results": {"notes": ["By Löwdin's projections, As1's p orbital along the axis of Vzz holds 1.43 electrons, and the two across it 1.04 each on average; As2's p orbital along the axis of Vzz holds 1.30 electrons, and the two across it 1.34 each on average. These counts move charge from anions to cations, so they compare only between sites with like neighbours, and to about 0.03 electron. In our tests such counts followed large changes of a gradient, but not always those of about 10%.", "At Sc and Ni, a coarser mesh of k-points may change the gradient by up to a quarter, or by 0.04 × 10²¹ V/m² where it is small."]}, "run_times": {"this_property": ["Our DFT code, r²SCAN single point with electric field gradients (8 atoms, 2,904 k-points): 19 s on 16 vCPUs (AMD EPYC).", "Our DFT code, r²SCAN single point with electric field gradients (8 atoms, 1,440 k-points): 31 s on 4 vCPUs (AMD EPYC).", "Our DFT code, r²SCAN single point (8 atoms, 648 k-points): 19 s on 4 vCPUs (AMD EPYC).", "Together these used 8.4 vCPU-minutes."]}}